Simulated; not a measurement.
{"formula": "Fe2RhSe4", "space_group": "C2/m", "property": "altermagnetism and spin splitting", "method": {"name": "r²SCAN+rVV10", "program": "dft", "known_error": "Its classing of a given order agreed with a second analysis for all 137 antiferromagnets in our tests, so it is as sure as the calculated order and structure."}, "notes": ["These values belong to the calculated collinear order, which may well not be the real one, and another order would have others.", "In the calculated order, spins are opposed in half of the Fe–Fe pairs at 2.69 Å and in all at 3.41 Å. The real crystal's pattern can be another.", "The remaining notes are on the crystal's structure and ground state.", "Without a U, r²SCAN+rVV10 can turn an insulating sulfide or selenide with moments into a metal, as r²SCAN did GaV₄S₈ in our tests, though most such metals had no gap in HSE06 either.", "r²SCAN+rVV10 can give a metal moments that are too large, or that the real one lacks, and can choose the wrong order."], "caution": "The crystal's structure or ground state is in some doubt; see the notes after the results.", "structure": {"cell": {"a": 12.77, "b": 3.413, "c": 6.235, "beta": 89.66}, "sites": [["Fe", "4i", 0.2076, 0, 0.1423], ["Rh", "2a", 0, 0, 0], ["Se", "4i", 0.1641, 0, 0.7634], ["Se", "4i", 0.4278, 0, 0.74]], "relaxed_in": "r²SCAN+rVV10", "starting_structure": "a calculated one from the Alexandria database"}, "values": {"is_altermagnet": false, "largest_spin_moment_within_a_sphere_μB": 2.98}, "ground_state": {"method": "r²SCAN+rVV10", "program": "dft", "energy_above_hull_meV_per_atom": 99, "magnetic_order": "antiferromagnetic"}, "notes_on_the_results": {"notes": ["It isn't an altermagnet, since a translation takes one spin's atoms to the other's, which makes the two spins' bands the same at every k-point. None of the orders that were searched is one.", "The remaining notes are on the crystal's structure and ground state.", "In its magnetic order, a distortion strains the crystal by up to 1.0% and shifts atoms by up to 0.09 Å, which is averaged out in the structure that is given."]}}